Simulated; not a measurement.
{"formula": "ScZr2", "space_group": "Cmcm", "property": "orbital make-up of the electronic states", "method": {"name": "r²SCAN, with Löwdin's projections of the states", "program": "our DFT code", "known_error": "In our tests on 61 crystals, our DFT code and VASP agreed within 0.05 eV on a centre and 1 point on a share nine times in ten, but another choice of orbitals often changes a share by 10 to 60% of itself, and typically moves a centre by 0.1 eV, or by 0.3 for an early metal's d and 0.7 for a metal's p."}, "notes": ["Our DFT code projects the states on free atoms' orbitals, made orthogonal by Löwdin's method, and our own script averages over energy, so counts and shares are approximate.", "A shell's centre is the mean energy of the middle 80% of its filled states, over all its element's atoms, and its marks are the means around their 10% and 90% points. Its count includes its share of the bonds, so a formally empty shell has one too.", "Energies are from the Fermi level, and states are counted down to −17 eV. A shell may have gaps between its marks, so its centre is a mean and needn't be a level. Weight in a distant band can pull a mark far out, and the centre too.", "Densities of states are of both spins, and are converged to about 5%, except beside narrow peaks and in dips. Those at the Fermi level are averaged over about 0.1 eV, so beside a steep edge they take in its tail.", "The rest of the states lies in shells that aren't named, such as most elements' outer s, or in no orbital, as between the atoms. Most metals' empty p shells aren't projected on, so their neighbours' counts and shares take in part of that weight.", "The d shell of Sc is wide enough to take in part of the neighbours' states, so its weight in the filled states and at the Fermi level can be too high."], "values": {"filled_shells": {"Sc 3d": {"electrons_per_atom": 1.8, "centre_eV": -1.09, "lower_mark_eV": -2.3, "upper_mark_eV": -0.2}, "Zr 4d": {"electrons_per_atom": 3.2, "centre_eV": -1.2, "lower_mark_eV": -2.4, "upper_mark_eV": -0.3}}, "states_at_the_fermi_level_per_eV_per_atom": 0.82, "mean_states_per_eV_per_atom_in_ranges_from_the_fermi_level": {"−1.5 to 0 eV": 1.27, "−0.3 to 0 eV": 1.22, "0 to 0.3 eV": 0.74, "0 to 1.5 eV": 1.37}, "shares_at_the_fermi_level_percent": {"Zr 4d": 60, "Sc 3d": 29, "the rest": 11}, "states_at_the_fermi_level_per_eV_per_atom_of_its_element": {"Sc 3d": 0.72, "Zr 4d": 0.74}}, "structure": {"cell": {"a": 9.845, "b": 5.637, "c": 5.123}, "sites": [["Sc", "4c", 0, 0.1702, 0.25], ["Zr", "8g", 0.1685, 0.6657, 0.25]], "relaxed_in": "r²SCAN", "starting_structure": "a calculated one from the Open Quantum Materials Database"}, "ground_state": {"method": "r²SCAN", "program": "our DFT code", "energy_above_hull_meV_per_atom": 8, "magnetic_order": "none"}, "notes_on_the_results": {"notes": ["Within 1.5 eV of the Fermi level the density of states, per eV and atom and averaged over about 0.1 eV, is highest (2.03) at +1.45 eV. Within 1.5 eV of the Fermi level it is lowest (0.65) at +0.30 eV."]}, "run_times": {"this_property": ["Our DFT code, r²SCAN single point with density of states (6 atoms, 7×7×7 k-mesh, 2,548-point k-mesh for the density of states): 15 s on 16 vCPUs (AMD EPYC)."]}}